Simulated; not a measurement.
{"step": "TiHNCl* → TiHN* + Cl*", "face": "TiN(100)", "about": "Part of a network of reactions for the thermal atomic layer deposition of TiN on itself. The slab was cut from the crystal at rev-vdW-DF2's lattice (a = 4.230 Å), and is 6.4 Å thick, with its lowest 50% of atoms held and N and Ti outermost. In rev-vdW-DF2 it had the lowest surface energy of 6 endings with the film's own formula, of 6 low-index faces that aren't polar, each in its smallest cell. In rev-vdW-DF2's tests of this slab with Cl, CO and an adatom, a finer k-mesh than the energies' moved an energy of adsorption by up to 0.03 eV (1.4%), a wider cell (where the site was the same) by 0.010 eV (0.5%), and more held layers by 0.12 eV (6.2%), where the percentages are of those energies' mean size. Its low work function can bring the program's warning of density in the vacuum, but 7.5 Å more vacuum moved the energies of NH₃, NH₂ and Br by under 0.001 eV (0.1% of their binding). Vibrations are taken on a rigid slab, so by the reduced mass the stretch of a bond to one of its N, other than H's, can be a quarter or more too low.", "method": "Plane-wave PAW DFT in our DFT code. rev-vdW-DF2 made the structures and vibrations, from starts that learned potentials proposed, and r²SCAN+rVV10, optB88-vdW and RPBE are single points on those structures. optB88-vdW is close kin to rev-vdW-DF2, so their agreement shows little, and RPBE has no dispersion, so it binds large fragments too weakly. A star marks what is adsorbed. Each fragment is alone in its cell on a clean face, where a film that grows is crowded and rough. Energies are electronic, with no zero-point energy unless they say so. The slab is Ti48N48, with its lowest 48 atoms held, in a cell of 1.07 nm² by 22.5 Å, with a dipole correction. Its k-mesh is 2×2 shifted for structures and 3×3 for energies, which are extrapolated from a Gaussian smearing of 0.2 eV. Each energy had a search for lower electronic states. rev-vdW-DF2's also tested for a magnet, and the other methods have spin only where it found one. Wavenumbers are with the slab held still, so by the reduced mass the stretch of a bond to one of its atoms is too low, by up to about half where that atom is much the lighter. Reactants and products are each at their lowest found, and apart, from runs that aren't among those timed here. Atoms count as bonded within 1.22 times the sum of their covalent radii plus 0.1 Å, and hollows of different stacking aren't told apart.", "search": "The learned potential PET-MAD began 18 scans and 40 guesses with the bonds half made, and refined the lowest, which it also tried at 24 other places. Another learned potential climbed from 32 copies of the lowest tops. DFT tried 2 of the lowest paths, and a lower one may exist. Moves between sites and conformers are taken to be faster than the step. One calculator jumped between all these structures, which is the likely cause of any warning on its trajectory's energy.", "known_errors": ["Against 15 barriers of small molecules on Ru, Rh, Ir and NiAl, derived from measurements (three are those of functionals that match molecular beams, one of them RPBE), the mean absolute error was 0.41 eV (46% of the mean size) in rev-vdW-DF2, 0.50 (55%) in r²SCAN+rVV10, 0.35 (39%) in optB88-vdW and 0.16 (18%) in RPBE. On average rev-vdW-DF2 put the 7 from the gas 0.56 eV (77%) too low, the 5 splittings on the surface 0.29 eV (31%) too low and the 3 recombinations 0.28 eV (22%) too high. In rev-vdW-DF2, 29 differences between them of over 0.2 eV (0.87 on average) were 58% off, and 86% had the right sign. So rev-vdW-DF2 missed our pass mark (0.2 eV and 25%, with differences under 50% off and 85% right in sign). RPBE met it. Trends between faces are barely tested. No measured case had a halogen, a precursor or a large ligand, or was on Mo or a silicide.", "In all 26 whole reactions that were checked against tabulated enthalpies (of metal halides, carbonyls and RuO₄), all four methods put the way from the gaseous precursor to the film too far uphill, by a mean 1.6 to 1.9 eV a molecule (47% to 57% of the mean size). Their spread doesn't show this error, and how it's shared among the steps is unknown.", "A random 162 steps were searched again on PET-MAD alone, about three times as hard and from another seed. In rev-vdW-DF2 its top was over 0.1 eV lower (about 14% of a typical barrier) in 24, and that much higher in 11. Only 10 of the lower ones were converged saddles that lead to the products, and those were at most 0.5 eV lower.", "As a test of the program alone, VASP made r²SCAN+rVV10 single points on the same structures for 1099 steps of smaller fragments without spin. Its barriers differed from our DFT code's by a mean 0.004 eV (0.6% of their mean size), and by at most 0.03."], "outcome": "The top is a saddle that was converged on DFT's forces, with a negative curvature along its mode. DFT relaxations from its two sides gave the structures before and after it. Those could stop at 0.05 eV/Å, so either may be a shelf and no true minimum.", "top_above_the_reactants_eV": {"rev-vdW-DF2": 1.35, "r²SCAN+rVV10": 1.44, "optB88-vdW": 1.33, "RPBE": 1.33, "range": "0.11 eV, 8% of their mean size (0.11 eV without RPBE)"}, "reaction_energy_eV": {"rev-vdW-DF2": 1.27, "r²SCAN+rVV10": 1.32, "optB88-vdW": 1.25, "RPBE": 1.19, "range": "0.13 eV, 10% of their mean size (0.07 eV without RPBE)", "signs": "agree"}, "rates": {"about": "By transition-state theory, at kT/h over the highest in free energy of the top and the two sides, with no tunnelling, diffusion or count of equivalent paths. Where two fragments meet, a constant is per site, and is to be multiplied by both coverages. The adsorbate's atoms vibrate harmonically on a rigid slab, with imaginary modes and those under 50 cm⁻¹ raised to that, which understates the entropy of what is loosely bound.", "°C": [200, 300, 400], "forward": {"rev-vdW-DF2_zero_point_change_to_the_top_eV": -0.02, "rev-vdW-DF2_prefactor_over_the_top_at_300_°C_per_s": "4.5e+12", "log10_rate_constant_per_s": {"rev-vdW-DF2": [-1.6, 0.9, 2.7], "r²SCAN+rVV10": [-2.6, 0.1, 2.0], "optB88-vdW": [-1.4, 1.1, 2.8], "RPBE": [-1.3, 1.1, 2.9], "range": [1.3, 1.0, 0.9], "range_without_RPBE": [1.2, 1.0, 0.8]}}, "backward": {"rev-vdW-DF2_zero_point_change_to_the_top_eV": 0.0, "rev-vdW-DF2_prefactor_over_the_top_at_300_°C_per_s": "2.0e+12", "log10_rate_constant_per_s": {"rev-vdW-DF2": [11.4, 11.6, 11.7], "r²SCAN+rVV10": [11.0, 11.2, 11.4], "optB88-vdW": [11.4, 11.6, 11.7], "RPBE": [10.9, 11.2, 11.3], "range": [0.5, 0.4, 0.4], "range_without_RPBE": [0.4, 0.4, 0.3]}}}, "in_rev-vdW-DF2": {"apart": {"TiHNCl*": "Ti to 1 N and 4 Ti; Cl to 1 Ti; H to 1 Ti; N to 1 Ti", "TiHN*": "Ti to 1 N and 4 Ti; H to 1 Ti; N to 1 Ti", "Cl*": "Cl to 1 Ti"}, "along_the_path": {"before": {"eV_against_the_top_on_the_structures_mesh": -1.36, "parting_Ti1–Cl2_Å": 2.37, "bonded": "Ti to 1 N and 4 Ti; Cl to 1 Ti; H to 1 Ti; N to 1 Ti"}, "top": {"eV_against_the_top_on_the_structures_mesh": 0.0, "parting_Ti1–Cl2_Å": 3.97, "bonded": "Ti to 1 N and 4 Ti; Cl to 1 Ti; H to 1 Ti; N to 1 Ti"}, "after": {"eV_against_the_top_on_the_structures_mesh": -0.06, "parting_Ti1–Cl2_Å": 4.76, "bonded": "Ti to 1 N and 4 Ti; Cl to 1 Ti; H to 1 Ti; N to 1 Ti"}}, "at_the_top": {"bonds_to_the_slab_Å": {"Ti1–N(s)": [1.96], "Ti1–Ti(s)": [2.77, 2.99, 3.07, 3.18], "Cl2–Ti(s)": [2.51], "H3–Ti(s)": [1.97], "N4–Ti(s)": [1.92]}, "own_bonds_Å": {"Ti1–H3": 1.82, "Ti1–N4": 1.71}, "bader_charge_e": -0.9, "bader_charges_e": {"Ti1": 1.51, "Cl2": -0.72, "H3": -0.54, "N4": -1.16}, "work_function_eV": {"clean": 3.17, "with_it": 4.04}, "d_band_centre_of_the_bonded_atoms_when_clean_eV": 0.79, "largest_move_of_a_slab_atom_Å": 0.31, "wavenumbers_cm-1": "52i 98 128 178 204 220 307 535 602 842 1008 1377", "structure_Å": "Ti1 0.00 0.00 2.00; Cl2 2.35 -3.18 2.37; H3 -0.15 1.81 1.88; N4 -1.66 -0.41 2.04; Ti(s) -0.29 2.15 -0.05; Ti(s) 2.29 0.44 -0.16; Ti(s) -2.00 -0.44 0.15; Ti(s) 0.59 -2.15 -0.10; N(s) 0.16 0.00 0.05; Ti(s) 3.03 -3.71 0.01"}}, "run_times": ["a search for a fragment's poses with the learned potential PET-MAD (100 atoms): 527 s on 16 vCPUs (Intel Xeon).", "a search for a step's saddles with the learned potential PET-MAD (100 atoms): 325 s on 16 vCPUs (AMD EPYC).", "rev-vdW-DF2 search for a saddle and its ends in our DFT code, with the learned potential PET-MAD choosing the steps (100 atoms): 648 s on 16 vCPUs (AMD EPYC).", "rev-vdW-DF2 relaxation of a slab in our DFT code (96 atoms): 72 s on 16 vCPUs (Intel Xeon).", "rev-vdW-DF2 single point on a slab in our DFT code, with a search for lower electronic states, 3 runs (96 to 100 atoms): 50 to 343 s each on 16 vCPUs (AMD EPYC, Intel Xeon).", "r²SCAN+rVV10 single point on a slab in our DFT code, with a search for lower electronic states, 2 runs (96 to 100 atoms): 131 to 200 s each on 16 vCPUs (AMD EPYC).", "optB88-vdW single point on a slab in our DFT code, with a search for lower electronic states, 2 runs (96 to 100 atoms): 64 to 105 s each on 16 vCPUs (AMD EPYC, Intel Xeon).", "RPBE single point on a slab in our DFT code, with a search for lower electronic states, 2 runs (96 to 100 atoms): 47 to 63 s each on 16 vCPUs (Intel Xeon).", "searches for saddles and their ends with a learned potential, and not DFT (100 atoms): 17 s on one shared H100.", "rev-vdW-DF2 force constants of an adsorbate by finite differences in our DFT code (100 atoms): 428 s on 16 vCPUs (AMD EPYC)."]}